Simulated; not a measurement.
{"property": "binding of a point defect to a dislocation", "host": "ZnO", "host_structure": "wurtzite", "dislocation": "threading mixed (a+c) dislocation", "burgers_vector": "1/3⟨11-23⟩, 6.13 Å long", "line": "[0001]", "glide_plane": "{1-100}", "form": "a bonding from a further search", "defect": "Na in place of Zn", "series": ["Substitutes for Zn, and its vacancy, at the threading mixed (a+c) dislocation in ZnO, by defect", "Na in place of Zn at the dislocations of ZnO, by dislocation"], "definition": "The defect's energy in the perfect crystal less that at its best place found at the core, each over the same cell without it, so that a positive value means attraction. The defect is defined by the atoms added and removed, and may take any shape. The main value has the Fermi level at the middle of each method's own gap, and on each side the charge that HSE06 makes stable there, among those found. The cores' own bands keep their filling.", "cell": "A periodic cell of 672 atoms, 10.4 Å long along the line, has two straight dislocations of opposite sign. Each lies 17 Å from the nearest other, and the cell was strained to cancel its mean stress, except along the line. One dislocation takes the defect.", "method": "Plane-wave PAW DFT in our DFT code, at 0 K, with no vibrations or spin–orbit coupling. Every run has a cutoff of 330 eV (the middle of its fade, and below the program's default for many elements) and Gaussian smearing of 0.01 eV. r²SCAN relaxed the structures, at its own lattice. The values in HSE06 and a dielectric-dependent r²SCAN hybrid (23.0% exact exchange, which is 1/ε∞ in r²SCAN) are single points on those. Each supercell's energy follows our DFT code's search for lower electronic states, magnetic ones included. The reference is a perfect supercell of 672 atoms with the same length along the line. Forces are under 0.02 eV/Å, at the k-point (¼, ¼, ¼). Charged cells have Kumagai and Oba's correction, with r²SCAN's static permittivity (a mean of 9.1), and the two cells are aligned by the potential at the atoms farthest from the cores. A charge counts only where our own test finds its carriers bound to the defect, and not spread through the cell or along a core. A carrier that only a hybrid's own relaxation would trap is missed.", "search": "At the core the learned potential PET-MAD made 65 relaxations, from unlike sites and from random leaps. At each charge of the main search another learned potential relaxed 45 starts. DFT relaxed 14 structures: the lowest of those and some sites picked for their strain or bonding, and at other charges its own lowest and some with a bond opened. The perfect crystal was searched likewise, with 3 in DFT.", "known_errors": "This kind of calculation missed its small check against measurements. In Si, r²SCAN binds neutral O 44% and neutral B 90% more strongly than measured, and neutral Au 53% more weakly, though measurements average over sites. A weaker check of sites, mostly against images of nitride alloys, passed with 9 of 10: in eight cases in GaN, AlN and diamond (four from one experiment) r²SCAN puts the solute on the observed side of the core, as its size alone would, and in GaN it picks the dislocation that gathers more Al, but not the one that gathers more Mg. Binding energies in other hosts, and the charge levels, are unchecked. In 15 repeats, a cell with 1.8 times the atoms changed r²SCAN's binding by 0.025 eV (3%) on average, and by up to 0.08 eV (20%) for a charged dopant in GaAs. In 5, a longer line changed it by 0.016 eV (1%) on average. In 29 random cases, two searches from different seeds, one twice as wide and neither with exchanges of atoms, gave main values within 0.05 eV in 25. For a vacancy and an interstitial in SiC they differed by 0.6 and 0.7 eV (19 and 66%). In 6 cases the energy at some charge differed by over 0.1 eV, so the other charges and the levels are less sure. On 67 bindings in 14 semiconductors, r²SCAN in VASP differed by 0.024 eV (2%) on average, and at most by 0.18 eV (43%), for Cu in InP. That leaves out five in which VASP ended in another spin state, and those in which it gave no value. In 58 tests of r²SCAN, PBEsol and RPBE on small cells, these settings gave forces within 0.5% of those at 600 eV with the default cores.", "charge": {"at_the_core": -1, "in_the_perfect_crystal": -1}, "binding_energy_eV": {"r²SCAN": 0.7, "HSE06": 0.75, "dielectric-dependent r²SCAN hybrid": 0.79}, "agreement": "All find attraction. They span 0.09 eV, or 12% of their mean size.", "by_charge": {"+3": {"r²SCAN at the core": "leaves holes in a band", "r²SCAN in the perfect crystal": "not calculated"}, "+1": {"r²SCAN at the core": "5 O + 1 Zn at 2.21–2.62 Å, 0.0 μB, and metastable, as freeing carriers to a band gains 0.10 eV", "r²SCAN in the perfect crystal": "leaves holes in a band"}, "0": {"r²SCAN at the core": "5 O + 1 Zn at 2.20–2.68 Å, 1.0 μB", "r²SCAN in the perfect crystal": "leaves holes in a band"}, "−1": {"r²SCAN at the core": "4 O at 2.23–2.31 Å, 0.0 μB", "r²SCAN in the perfect crystal": "4 O at 2.19–2.20 Å, 0.0 μB", "binding_eV": {"r²SCAN": 0.7, "HSE06": 0.75}}}, "charge_levels": {"about": "Transitions between the charges that count, in eV above the perfect crystal's valence edge, so with no shallow, hydrogen-like ones. HSE06 has only the charges that r²SCAN makes stable in or near its gap, at the core or in the crystal. The core's are given only within the window in which the clean core stays neutral, as judged by the clean array's bands and by opening or forming a bond to trap two carriers, with like trials of one. Here it's narrowed by a deeper trap, which separate runs found by relaxing a guest's charged form without the guest.", "r²SCAN": {"crystal's_gap": 1.26, "in_the_perfect_crystal": "none found", "window": [0.11, 1.19], "at_the_core": {"0/−1": 0.3}, "binding_eV_with_the_Fermi_level_at_the_window's_ends": [0.89, 0.7]}, "HSE06": {"crystal's_gap": 2.54, "in_the_perfect_crystal": "none found", "window": [0.33, 2.45], "at_the_core": {"+1/−1": 1.11}, "binding_eV_with_the_Fermi_level_at_the_window's_ends": [2.31, 0.75]}}, "by_place": {"about": "r²SCAN's binding at each unlike place that it relaxed, with the charge −1 there and in the perfect crystal. It leaves out 1 where the defect didn't hold that charge or the other dislocation changed, which may be lower.", "columns": ["x from the core's middle (Å)", "y", "the clean site's volume (% over the crystal's)", "nearest atoms", "binding (eV)"], "rows": [[2.1, -4.3, 3.8, "4 O at 2.23–2.31 Å", 0.7], [0.4, -5.0, 7.2, "4 O at 2.26–2.30 Å", 0.66], [0.4, 2.8, 5.8, "5 O + 1 Zn at 2.20–2.71 Å", 0.66], [-0.4, 1.0, -8.4, "5 O at 2.24–2.44 Å", 0.3], [8.5, -10.0, 0.2, "4 O at 2.19–2.21 Å", 0.03, "between the dislocations"]]}, "structures_in_r²SCAN": {"about": "Of the main states. Atoms are given in Å from the guest, with z along the line, and at the core y normal to {1-100}. The crystal's nearest neighbours are 1.97 Å apart. A Löwdin charge depends on its basis, and suits only a comparison of the two places.", "clean_core": {"period_ang": 5.21, "in_5.21_ang_of_line": {"rings_of_3_4_5_or_7_atoms": {"4": 2}, "atoms_without_their_four_usual_neighbours": {"Zn bonded to 3 O": 1, "Zn bonded to 5 O": 1}}, "shortest_and_longest_bonds_ang": {"Zn–O": [1.88, 2.33]}, "least_and_greatest_bond_angle_deg": [82, 165]}, "at_the_core": {"ang_from_the_core's_middle": 4.8, "side": "away from the extra half-plane (stretched)", "clean_site's_Voronoi_volume_percent_over_the_crystal's": 3.8, "clean_site's_neighbours": {"O": 4}, "electron's_potential_energy_at_the_clean_site_over_the_far_atoms'_eV": -0.42, "nearest_atoms": "4 O at 2.23–2.31 Å", "ang_off_its_site": 0.16, "host_atoms_that_moved_over_0.3_bonds": 0, "Lowdin_charge_e": 0.68, "moment_added_to_the_cell_muB": 0.0, "charge_correction_eV": 0.04, "atoms": ["Na 0.00 0.00 0.00", "O 1.94 -0.94 -0.53", "O 0.65 2.16 -0.13", "O 0.16 0.21 2.26", "O -1.84 -0.85 -1.11", "Zn 0.59 1.87 -2.09", "Zn -1.60 -0.66 2.30", "O 0.15 0.14 -3.09", "Zn -0.74 2.91 0.85", "Zn -1.68 -2.62 -0.36", "Zn 1.75 -0.90 -2.47", "Zn 1.64 -2.77 0.01", "Zn 1.71 -0.87 2.73", "Zn 3.42 -0.03 0.30", "O -1.56 -2.58 1.67", "O -3.27 0.08 1.24"]}, "in_the_perfect_crystal": {"nearest_atoms": "4 O at 2.19–2.20 Å", "ang_off_its_site": 0.06, "host_atoms_that_moved_over_0.3_bonds": 0, "Lowdin_charge_e": 0.68, "moment_added_to_the_cell_muB": 0.0, "charge_correction_eV": 0.05, "atoms": ["Na 0.00 0.00 0.00", "O 0.00 2.08 -0.67", "O 1.80 -1.04 -0.67", "O -1.80 -1.04 -0.67", "O 0.00 0.00 2.20", "Zn -1.62 -0.94 -2.59", "Zn 0.00 1.88 -2.59", "Zn 1.63 -0.94 -2.59", "O 0.00 0.00 -3.22", "Zn 0.00 1.87 2.64", "Zn -1.62 -0.93 2.64", "Zn 1.62 -0.93 2.64", "Zn -3.25 -0.01 0.03", "Zn 3.25 -0.01 0.03", "Zn 1.64 -2.81 0.03", "Zn -1.62 2.82 0.03", "Zn 1.62 2.82 0.03", "Zn -1.64 -2.81 0.03"]}}, "run_times": ["r²SCAN relaxation of the host alone in the dipole's cell, with a search for lower electronic states, in our DFT code (672 atoms): 1,126 s on 32 vCPUs (AMD EPYC).", "a search of a defect's sites and shapes, with the learned potential PET-MAD, 2 runs (672 atoms): 348 to 412 s each on 16 vCPUs (AMD EPYC).", "r²SCAN relaxation of the defect in the dipole's cell, with a search for lower electronic states, in our DFT code, 14 runs (672 atoms): 39 to 151 s each on one H100.", "relaxations with a learned potential, and not DFT, 7 runs (672 atoms): 4 to 26 s each on one shared H100.", "r²SCAN relaxation of the host after the guest has left, in the dipole's cell, with a search for lower electronic states, in our DFT code, 3 runs (672 atoms): 40 to 61 s each on one H100.", "HSE06 single point of the defect in the dipole's cell, with a search for lower electronic states, in our DFT code, 3 runs (672 atoms): 86 to 118 s each on one H100.", "HSE06 single point of the host alone in the dipole's cell, with a search for lower electronic states, in our DFT code (672 atoms): 87 s on one H100.", "r²SCAN relaxation of carriers that the clean core traps, in the dipole's cell, with a search for lower electronic states, in our DFT code, 6 runs (672 atoms): 1,038 to 6,710 s each on 32 vCPUs (AMD EPYC, Intel Xeon).", "dielectric-dependent r²SCAN hybrid single point of the defect in the dipole's cell, with a search for lower electronic states, in our DFT code (672 atoms): 107 s on one H100.", "dielectric-dependent r²SCAN hybrid single point of the host alone in the dipole's cell, with a search for lower electronic states, in our DFT code (672 atoms): 110 s on one H100.", "r²SCAN relaxation of the host alone in the perfect supercell, with a search for lower electronic states, in our DFT code (672 atoms): 620 s on 32 vCPUs (AMD EPYC).", "r²SCAN relaxation of the defect in the perfect supercell, with a search for lower electronic states, in our DFT code, 3 runs (672 atoms): 40 to 75 s each on one H100.", "HSE06 single point of the defect in the perfect supercell, with a search for lower electronic states, in our DFT code (672 atoms): 86 s on one H100.", "HSE06 single point of the host alone in the perfect supercell, with a search for lower electronic states, in our DFT code (672 atoms): 86 s on one H200.", "dielectric-dependent r²SCAN hybrid single point of the defect in the perfect supercell, with a search for lower electronic states, in our DFT code (672 atoms): 126 s on one H100.", "dielectric-dependent r²SCAN hybrid single point of the host alone in the perfect supercell, with a search for lower electronic states, in our DFT code (672 atoms): 106 s on one H200."]}